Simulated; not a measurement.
{"formula": "NaAsSe2", "space_group": "Pbca", "property": "the gap in a hybrid made for molecules, with unscreened exchange at long range", "method": {"name": "a long-range corrected hybrid, starting from the crystal as relaxed in r²SCAN+rVV10", "program": "dft", "settings": {"hybrid": "CAM-B3LYP"}, "run_in": "CAM-B3LYP", "as_run": ["The DFT code calculated the crystal as relaxed in r²SCAN+rVV10, with no atom moved, in CAM-B3LYP, which has 19% exact exchange at short range and 65% at long range, with parameters fitted to molecules."], "in_general": "CAM-B3LYP (Yanai et al., 2004) and LC-ωPBE (Vydrov and Scuseria, 2006) lack a crystal's screening. Spin–orbit coupling and zero-point motion are left out. Allowing for those, in our tests CAM-B3LYP's gaps were 1 to 3 eV too wide in semiconductors and main-group oxides, and LC-ωPBE's 4 to 5, reaching 5 and 7 with partly filled d shells. CAM-B3LYP was within about 1 eV in alkali halides and alkaline-earth fluorides. The DFT code gives the levels and the moments. Our own scripts find the band edges, taking levels between the k-mesh's points from a like hybrid of shorter range."}, "notes": ["The DFT code calculated the crystal as relaxed in r²SCAN+rVV10, with no atom moved, in CAM-B3LYP, which has 19% exact exchange at short range and 65% at long range, with parameters fitted to molecules."], "structure": {"cell": {"a": 5.81, "b": 24.042, "c": 11.817}, "sites": [["Na", "8c", 0.2171, 0.2509, 0.1239], ["Na", "8c", 0.2384, 0.4985, 0.6248], ["As", "8c", 0.2083, 0.6089, 0.8548], ["As", "8c", 0.242, 0.142, 0.3547], ["Se", "8c", 0.1643, 0.1253, 0.1518], ["Se", "8c", 0.2168, 0.238, 0.3737], ["Se", "8c", 0.2147, 0.1249, 0.6517], ["Se", "8c", 0.2384, 0.513, 0.8745]], "relaxed_in": "r²SCAN+rVV10", "starting_structure": "a measured one from the Crystallography Open Database"}, "values": {"band_gap_by_CAM-B3LYP_in_eV": 4.1}, "notes_on_the_results": {"notes": ["Band gap (CAM-B3LYP): 4.10 eV, direct, at Γ. r²SCAN+rVV10's own gap is 1.26 eV, and direct."]}, "run_times": {"this_calculation": ["CAM-B3LYP single point (64 atoms, 4 k-points): 24 min on 32 vCPUs (Intel Xeon).", "The DFT code, double-range-separated hybrid single point with band energies (64 atoms, 4 k-points, bands at 3 k-points): 45 min on 32 vCPUs (AMD EPYC).", "Together these used 37 vCPU-hours."]}}